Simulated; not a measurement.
{"formula": "Cd(CH4N2S)2(SCN)2·2H2O", "space_group": "P-1", "property": "lattice thermal conductivity", "of": {"temperature_K": 600}, "method": {"name": "the phonons' Boltzmann equation with three-phonon, four-phonon and isotope scattering, and wave-like tunnelling between branches, on forces from r²SCAN+rVV10", "program": "The DFT code, phono3py 4.13 and FourPhonon 1.3, with our own scripts for the force constants", "known_error": "In our tests near 300 K, some in PBEsol, crystals that were too anharmonic for this method or had imaginary modes came out at 0.3 to 4 times the measured value."}, "notes": ["An element's sites are numbered in the order in which the structure lists them.", "Wavevectors q are in the reciprocal axes of the conventional cell.", "The remaining notes are on the crystal's structure and ground state.", "The gap in r²SCAN+rVV10 is typically 20 to 30% too narrow, by our tests."], "caution": "Some of these results are doubtful; see the notes after them.", "values": {"conductivity_W_per_m_K": null}, "structure": {"cell": {"a": 5.76, "b": 7.15, "c": 8.66, "alpha": 75.14, "beta": 77.95, "gamma": 89.74}, "sites": [["Cd", "1a", 0, 0, 0], ["C", "2i", 0.0767, 0.2039, 0.5646], ["C", "2i", 0.4949, 0.2272, 0.0258], ["O", "2i", 0.3088, 0.5721, 0.6831], ["N", "2i", 0.1527, 0.8458, 0.4002], ["N", "2i", 0.1701, 0.3281, 0.4224], ["N", "2i", 0.3062, 0.1471, 0.0765], ["H", "2i", 0.0651, 0.3797, 0.3423], ["H", "2i", 0.2255, 0.9452, 0.2947], ["H", "2i", 0.2567, 0.7861, 0.4793], ["H", "2i", 0.2858, 0.593, 0.7922], ["H", "2i", 0.3061, 0.4312, 0.6999], ["H", "2i", 0.3475, 0.3639, 0.39], ["S", "2i", 0.2424, 0.6621, 0.0414], ["S", "2i", 0.2591, 0.1133, 0.6981]], "relaxed_in": "r²SCAN+rVV10", "starting_structure": "a measured one from the Crystallography Open Database"}, "ground_state": {"method": "r²SCAN+rVV10", "program": "dft", "energy_above_hull_meV_per_atom": 88, "magnetic_order": "none"}, "notes_on_the_results": {"notes": ["The conductivity isn't settled, since at 600 K the calculated widths of its phonons are on average 57.6% of their frequencies, counting none as over 100%, and we trust this perturbation theory only up to 8%. Without four-phonon scattering, whose calculated rates are unsure once they are so high, the mean width would be 8.3%. The fitted force constants give no imaginary phonon.", "Much of the heat would pass by tunnelling between modes, which this method overestimates in a crystal of weakly bound layers, chains or molecules. The solution itself came to 2.42 W/(m K), as a mean over directions. That and the figures below may be far off, and count as no values. In our tests, crystals that were too anharmonic mostly came out at 0.4 to 0.9 times their measured conductivities, but CuI at 4 times. The force constants were fitted to the forces in 142 randomly displaced supercells, with Born charges found by perturbation theory with r²SCAN.", "By direction, the solution came to 2.67 W/(m K) along a, 1.90 along b and 2.42 along c, and its principal values are 1.48, 2.72 and 3.07. The lowest lies 31° from b. The lowest isn't settled, since much of it is tunnelling between modes, which this method overestimates across weakly bound layers or chains. The middle principal value, 2.72, may be too high, since 96% of it is tunnelling between modes, which this method overestimates across weakly bound chains or molecules.", "The heat capacity is 2.48 MJ/(m³ K). In displacements as large as classical thermal motion's, the cubic forces are 24% of the harmonic ones. The strongest bonds set that figure, which says little of a loosely held atom. Over all the modes, most of which carry little heat, the phonons' widths are on average 57.6% of their frequencies, and would be 8.3% without four-phonon scattering. Four-phonon collisions make 60% of the scattering of those that carry the heat.", "Half of the heat is carried by phonons below 34 cm⁻¹, and nine tenths below 91, in a spectrum that reaches 3580 and whose widest gap runs from 2140 to 3374. Half is carried by free paths of over 2.0 nm, in modes that hold 0.43% of the heat capacity. Half is carried by phonons that are faster than 1.8 km/s, and half by those that live longer than 0.83 ps. These medians follow whichever modes still carry the heat, so more scattering can raise them.", "By frequency, in steps of 20 cm⁻¹ from zero, the shares of the heat are 19, 48, 14, 8, 2, 2, 2 and 1%, with 5% above 160. By branch, counted from the lowest at each wavevector, the first 6 carry 30, 28, 21, 5, 3 and 2%, and the other 81 together 12%.", "These are the 8 modes with the largest shares of the heat on this mesh of 175 wavevectors, each with its number of equivalent wavevectors, its frequency, speed and lifetime, and their joint share: branch 1 at q = (0, 1/5, 0), ×2, 17 cm⁻¹, 2.3 km/s, 4.3 ps, 7.1%; branch 3 at q = (0, 1/5, 0), ×2, 34 cm⁻¹, 3.3 km/s, 1.6 ps, 5.3%; branch 3 at q = (1/7, 0, 1/5), ×2, 38 cm⁻¹, 3.2 km/s, 1.3 ps, 3.6%; branch 3 at q = (1/7, 0, 0), ×2, 38 cm⁻¹, 4.1 km/s, 0.66 ps, 3.0%; branch 2 at q = (0, 1/5, 1/5), ×2, 20 cm⁻¹, 1.7 km/s, 3.1 ps, 2.5%; branch 1 at q = (1/7, 0, 0), ×2, 13 cm⁻¹, 1.7 km/s, 3.1 ps, 2.5%; branch 1 at q = (0, 0, 1/5), ×2, 15 cm⁻¹, 1.9 km/s, 2.5 ps, 2.4%; branch 2 at q = (1/7, −1/5, 0), ×2, 29 cm⁻¹, 2.8 km/s, 1.1 ps, 2.3%. The modes nearest Γ also stand for the longer waves that the mesh misses, so their shares, and those of the lowest frequencies, depend on the mesh. The four-phonon rates are sampled at random, so the lifetime and share of a mode that is scattered mostly that way can be far off.", "It would be 9% higher without four-phonon scattering, the same with one isotope of each element, and the same by relaxation times. Tunnelling between modes gives 96% of it, or 2.3 W/(m K), which is left out of the shares of the heat above. In grains of 100 nm, whose walls scatter every phonon, it is 2.42 W/(m K), or 100% as much. That includes 2.3 W/(m K) of tunnelling, which was calculated again with the walls' scattering added to the modes' widths. Of the heat in those grains, tunnelling aside, half is carried below 34 cm⁻¹ and nine tenths below 93, and the lowest three branches carry 77%. Tunnelling isn't calculated again for the mean values without four-phonon scattering and with one isotope of each element, but is held at 2.3 W/(m K).", "By the fitted force constants, the lowest optical mode at Γ is 46 cm⁻¹, with 30% of its kinetic energy on O, 29% on N (16% on N2) and 26% on S (16% on S2); and the lowest mode of the waves that double the cell, at q = (0, 1/2, 1/2), is 23 cm⁻¹, moving the atoms mostly along a, with 30% of its kinetic energy on Cd, 30% on S (17% on S1 and 13% on S2), 19% on N and 11% on C. Under 40 cm⁻¹ the fit can be off by tens of cm⁻¹, and can hide a weak instability. A mode can be low because its atoms are heavy, so these shares needn't show which atom is held most loosely.", "At 600 K its phonons are strongly damped. Heat then also shifts their frequencies, which is left out, and can change the value by a third or more. The widths and the four-phonon share may be too high, and the conductivity too low, since the crystal has stiff bonds, with phonons up to 3580 cm⁻¹, and where such bonds swing, as in a molecular ion, this method can overstate four-phonon scattering. Hydrogen's zero-point motion is large, and its effect on the force constants is left out. In our test, r²SCAN gave LiH 1.5 times its measured conductivity, and NaH 3 times a pressed pellet's.", "In its harmonic spectrum, by frozen waves, a mode at Γ or on the zone's boundary is too soft, beside the calculation's noise, to be sure of its frequency or that it's real.", "The remaining notes are on the crystal's structure and ground state.", "Its volume ends 5% smaller than in the measured structure from which it began. The calculation leaves out thermal and zero-point expansion."]}, "run_times": {"this_property": ["Drawing of randomly displaced supercells: 7 s on 4 vCPUs (Intel Xeon).", "r²SCAN+rVV10 single point, 146 runs: from 3 s (87 atoms, 4 k-points) to 35 s (145 atoms, 6 k-points) on 16 vCPUs, summing to 25 min.", "r²SCAN DFPT permittivity and Born charges with their ground state (29 atoms, 36 k-points, further k-points of its own for the field's response): 16 s on 16 vCPUs (AMD EPYC).", "phono3py and FourPhonon, phonon Boltzmann transport with three-phonon scattering and randomly sampled four-phonon processes, after a fit of force constants to given forces (29 atoms, 175 three-phonon q-points): 28 min on 32 vCPUs (Intel Xeon).", "Together these used 22 vCPU-hours."]}}